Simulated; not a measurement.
{"series": "A surface atom desorbs with its end groups (the earlier steps: 1 × HF on one cation; what leaves with it: F)", "what_changes": "the surface and its site", "about": "These values are gathered from the members' own records, and the series may have further members that aren't given here. A pair of members is compared in the methods that have both. The methods disagree on it if two put it in opposite orders, each by more than any stated margin, and it's otherwise too close to tell if one is within that margin. Signs are counted likewise. A percentage is null where the mean size is within the margin. Agreement between methods doesn't show that they're right.", "quantities": [{"quantity": "the largest rise on the whole way from the reactants to the products, any desorption included, in eV", "methods_and_checks": ["Plane-wave PAW DFT on slabs in VASP 6.6.1, with no zero-point terms. A learned potential proposed the structures, r²SCAN+rVV10 converged them, and any other method is a single point on those. This sort of step hasn't been checked against measurements. Where 17 saddles from the same search were set against experiments, mostly for small molecules on silicon and metals, r²SCAN+rVV10's energy from the gas was off by 0.38 eV on average (70% of their mean size), and too low in 16. These checks, and any counts of repeated searches, are from calculations in our DFT code, another code. The quickest 26 of 28 steps that were searched afresh in both codes had the same sort of outcome, though in one a search found only a part of the path. Their r²SCAN+rVV10 barriers and other energies differed by a mean 0.018 eV (under 2%), and by at most 0.05 eV but for two reaction energies (0.13 and 0.28 eV), whose searches probably found different products. The other 2 weren't compared. RPBE has no dispersion term, so can put a state that dispersion binds, as it does a large adsorbed molecule, far too high. The methods' agreement is therefore also counted without it."], "members": [{"member": "bare GaAs(110); Ga", "note": "Its own record lists a doubt.", "r²SCAN+rVV10": 2.73, "HSE06-D3(BJ)": 2.83, "rev-vdW-DF2": 2.26, "RPBE": 2.17}, {"member": "bare GaN(10-10); Ga", "note": "Its own record lists a doubt.", "r²SCAN+rVV10": 6.49, "HSE06-D3(BJ)": 7.0, "rev-vdW-DF2": 5.76, "RPBE": 4.87}, {"member": "bare InP(110); In", "r²SCAN+rVV10": 2.8, "HSE06-D3(BJ)": 3.03, "rev-vdW-DF2": 2.09, "RPBE": 1.88}], "agreement": {"margin": 0.03, "all methods but RPBE": {"on_each_member's_sign": {"agree": 3, "disagree": 0}, "on_each_pair's_order": {"agree": 2, "disagree": 1}}, "all methods": {"on_each_member's_sign": {"agree": 3, "disagree": 0}, "on_each_pair's_order": {"agree": 2, "disagree": 1}}, "HSE06-D3(BJ) against r²SCAN+rVV10": {"on_each_member's_sign": {"agree": 3, "disagree": 0}, "on_each_pair's_order": {"agree": 3, "disagree": 0}, "mean_difference": 0.28, "mean_absolute_difference_as_percent_of_the_mean_size": 7.0, "mean_absolute_difference_in_changes_between_members_as_percent_of_their_mean_size": 10.9}, "rev-vdW-DF2 against r²SCAN+rVV10": {"on_each_member's_sign": {"agree": 3, "disagree": 0}, "on_each_pair's_order": {"agree": 2, "disagree": 1}, "mean_difference": -0.637, "mean_absolute_difference_as_percent_of_the_mean_size": 15.9, "mean_absolute_difference_in_changes_between_members_as_percent_of_their_mean_size": 6.9}, "RPBE against r²SCAN+rVV10": {"on_each_member's_sign": {"agree": 3, "disagree": 0}, "on_each_pair's_order": {"agree": 2, "disagree": 1}, "mean_difference": -1.03, "mean_absolute_difference_as_percent_of_the_mean_size": 25.8, "mean_absolute_difference_in_changes_between_members_as_percent_of_their_mean_size": 28.2}}}, {"quantity": "the reaction energy, in eV", "methods_and_checks": ["Plane-wave PAW DFT on slabs in VASP 6.6.1, with no zero-point terms. A learned potential proposed the structures, r²SCAN+rVV10 converged them, and any other method is a single point on those. This sort of step hasn't been checked against measurements. Where 17 saddles from the same search were set against experiments, mostly for small molecules on silicon and metals, r²SCAN+rVV10's energy from the gas was off by 0.38 eV on average (70% of their mean size), and too low in 16. These checks, and any counts of repeated searches, are from calculations in our DFT code, another code. The quickest 26 of 28 steps that were searched afresh in both codes had the same sort of outcome, though in one a search found only a part of the path. Their r²SCAN+rVV10 barriers and other energies differed by a mean 0.018 eV (under 2%), and by at most 0.05 eV but for two reaction energies (0.13 and 0.28 eV), whose searches probably found different products. The other 2 weren't compared. RPBE has no dispersion term, so can put a state that dispersion binds, as it does a large adsorbed molecule, far too high. The methods' agreement is therefore also counted without it."], "members": [{"member": "bare GaAs(110); Ga", "note": "Its own record lists a doubt.", "r²SCAN+rVV10": 2.73, "HSE06-D3(BJ)": 2.81, "rev-vdW-DF2": 1.99, "RPBE": 1.45}, {"member": "bare GaN(10-10); Ga", "note": "Its own record lists a doubt.", "r²SCAN+rVV10": 6.49, "HSE06-D3(BJ)": 7.0, "rev-vdW-DF2": 5.76, "RPBE": 4.87}, {"member": "bare InP(110); In", "r²SCAN+rVV10": 2.8, "HSE06-D3(BJ)": 3.03, "rev-vdW-DF2": 2.09, "RPBE": 1.53}], "agreement": {"margin": 0.03, "all methods but RPBE": {"on_each_member's_sign": {"agree": 3, "disagree": 0}, "on_each_pair's_order": {"agree": 3, "disagree": 0}}, "all methods": {"on_each_member's_sign": {"agree": 3, "disagree": 0}, "on_each_pair's_order": {"agree": 3, "disagree": 0}}, "HSE06-D3(BJ) against r²SCAN+rVV10": {"on_each_member's_sign": {"agree": 3, "disagree": 0}, "on_each_pair's_order": {"agree": 3, "disagree": 0}, "mean_difference": 0.273, "mean_absolute_difference_as_percent_of_the_mean_size": 6.8, "mean_absolute_difference_in_changes_between_members_as_percent_of_their_mean_size": 11.4}, "rev-vdW-DF2 against r²SCAN+rVV10": {"on_each_member's_sign": {"agree": 3, "disagree": 0}, "on_each_pair's_order": {"agree": 3, "disagree": 0}, "mean_difference": -0.727, "mean_absolute_difference_as_percent_of_the_mean_size": 18.1, "mean_absolute_difference_in_changes_between_members_as_percent_of_their_mean_size": 0.8}, "RPBE against r²SCAN+rVV10": {"on_each_member's_sign": {"agree": 3, "disagree": 0}, "on_each_pair's_order": {"agree": 3, "disagree": 0}, "mean_difference": -1.39, "mean_absolute_difference_as_percent_of_the_mean_size": 34.7, "mean_absolute_difference_in_changes_between_members_as_percent_of_their_mean_size": 9.3}}}]}